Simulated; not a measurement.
{"formula": "Zr6Co2Ga", "space_group": "Immm", "property": "orbital make-up of the electronic states", "method": {"name": "r²SCAN, with Löwdin's projections of the states", "program": "our DFT code", "known_error": "In our tests on 61 crystals, our DFT code and VASP agreed within 0.05 eV on a centre and 1 point on a share nine times in ten, but another choice of orbitals often changes a share by 10 to 60% of itself, and typically moves a centre by 0.1 eV, or by 0.3 for an early metal's d and 0.7 for a metal's p."}, "notes": ["Our DFT code projects the states on free atoms' orbitals, made orthogonal by Löwdin's method, and our own script averages over energy, so counts and shares are approximate.", "A shell's centre is the mean energy of the middle 80% of its filled states, over all its element's atoms, and its marks are the means around their 10% and 90% points. Its count includes its share of the bonds, so a formally empty shell has one too.", "Energies are from the Fermi level, and states are counted down to −12 eV, or −17 for Zr 4d, Ga 4s and Ga 4p. A shell may have gaps between its marks, so its centre is a mean and needn't be a level. Weight in a distant band can pull a mark far out, and the centre too.", "Densities of states are of both spins, and are converged to about 5%, except beside narrow peaks and in dips. Those at the Fermi level are averaged over about 0.1 eV, so beside a steep edge they take in its tail.", "The rest of the states lies in shells that aren't named, such as most elements' outer s, or in no orbital, as between the atoms. Most metals' empty p shells aren't projected on, so their neighbours' counts and shares take in part of that weight.", "The remaining notes are on the crystal's structure and ground state.", "r²SCAN puts the magnetic metals Cr, Fe and Co too low in energy beside many of their compounds, so one that has been made can seem unstable, most of all where that element is among its competing phases.", "r²SCAN can give a metal moments that are too large, or that the real one lacks, and can choose the wrong order."], "structure": {"cell": {"a": 8.462, "b": 8.583, "c": 9.688}, "sites": [["Zr", "8l", 0, 0.3009, 0.2329], ["Zr", "8m", 0.1948, 0, 0.1711], ["Zr", "8n", 0.2986, 0.3176, 0], ["Co", "4g", 0, 0.1552, 0], ["Co", "4i", 0, 0, 0.37], ["Ga", "2b", 0, 0.5, 0.5], ["Ga", "2d", 0.5, 0, 0.5]], "relaxed_in": "r²SCAN", "starting_structure": "a calculated one from the Alexandria database"}, "values": {"filled_shells": {"Zr 4d": {"electrons_per_atom": 3.1, "centre_eV": -1.79, "lower_mark_eV": -3.6, "upper_mark_eV": -0.3}, "Co 3d": {"electrons_per_atom": 7.9, "centre_eV": -2.13, "lower_mark_eV": -3.1, "upper_mark_eV": -1.0}, "Ga 4s": {"electrons_per_atom": 1.2, "centre_eV": -6.78, "lower_mark_eV": -7.5, "upper_mark_eV": -3.7}, "Ga 4p": {"electrons_per_atom": 2.6, "centre_eV": -2.36, "lower_mark_eV": -4.1, "upper_mark_eV": -0.8}}, "states_at_the_fermi_level_per_eV_per_atom": 0.8, "mean_states_per_eV_per_atom_in_ranges_from_the_fermi_level": {"−1.5 to 0 eV": 1.02, "−0.3 to 0 eV": 0.99, "0 to 0.3 eV": 1.1, "0 to 1.5 eV": 1.11}, "shares_at_the_fermi_level_percent": {"Zr 4d": 73, "Co 3d": 13, "Ga 4p": 3, "the rest": 11}, "states_at_the_fermi_level_per_eV_per_atom_of_its_element": {"Zr 4d": 0.88, "Co 3d": 0.48, "Ga 4s": 0.015, "Ga 4p": 0.19}}, "ground_state": {"method": "r²SCAN", "program": "our DFT code", "energy_above_hull_meV_per_atom": 104, "magnetic_order": "antiferromagnetic"}, "notes_on_the_results": {"notes": ["Within 1.5 eV of the Fermi level the density of states, per eV and atom and averaged over about 0.1 eV, is highest (1.50) at +0.35 eV. Within 1.5 eV of the Fermi level it is lowest (0.70) at the upper end of that range."]}, "run_times": {"this_property": ["Our DFT code, r²SCAN single point with density of states (18 atoms, 6×6×6 k-mesh, 11×11×11 k-mesh for the density of states, spin-polarised): 11 min on 16 vCPUs (Intel Xeon)."]}}